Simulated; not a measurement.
{"formula": "LuBi3O6", "space_group": "R-3", "property": "point defect", "of": {"defect": "interstitial O"}, "method": {"name": "r²SCAN supercell at one k-point, searched from several starting structures in PBEsol, corrected for its size, and set against HSE06's band edges", "program": "VASP 6.6.1, with our DFT code for the band edges and the permittivity, and pydefect 0.10.1 for the correction", "known_error": "This sort of defect wasn't checked systematically, but donors' levels deeper than 0.1 eV were 0.4 eV from measured ones on average, and anion vacancies' 0.6 eV; formation energies were 0.5 eV off for Schottky and Frenkel pairs, nearly all in halides, and a like calculation of neutral oxygen vacancies was 0.8 eV off."}, "notes": ["Charges from 0 to −2 were calculated, in a supercell of 60 atoms whose images lie 10.3 Å apart. There, at one mean-value k-point, away from Γ, VASP relaxed nine defect structures with PBEsol, and then, with r²SCAN, the best at each charge that the defect held. A relaxation stops, often at its first step in the second functional, once it is predicted to gain under 4 meV more in the first or 8 meV in the second, and that gain is counted. One that runs out of steps may have up to 50 meV left. The size correction (after Kumagai and Oba) uses a static permittivity of 19 to 41 by axis.", "Only its likeliest places were calculated, so a lower one may have been missed. Only the nearest neighbours are listed, so longer bonds may be left out. In such a compound of Bi, HSE06's gap may be too wide as well as too narrow, and the levels' depths err with it. The edges' error also passes into the formation energies of charged states, and of those with a shallow or localised carrier.", "The remaining notes are on the crystal's structure and ground state.", "With spin–orbit coupling a gap in r²SCAN is usually too narrow, so it needn't be nearer the real one than the gap without."], "caution": "Some of these results are doubtful; see the notes after them.", "structure": {"cell": {"a": 10.336, "c": 10.951}, "sites": [["Lu", "3a", 0, 0, 0], ["Lu", "3b", 0, 0, 0.5], ["Bi", "18f", 0.0494, 0.257, 0.2058], ["O", "18f", 0.021, 0.1737, 0.869], ["O", "18f", 0.0526, 0.202, 0.3921]], "relaxed_in": "r²SCAN", "starting_structure": "a calculated one from the Materials Project"}, "values": {"host_band_gap_eV": 3.45, "stable_charges": [0, -2], "further_charges_may_be_stable": true, "transition_levels": [{"charges": "0/-2", "above_valence_band_eV": 1.17, "below_conduction_band_eV": 2.29}], "formation_energy_with_fermi_level_at_valence_band_top_eV": {"0": 1.08, "-2": 3.42}, "formation_energy_with_fermi_level_in_mid_gap_eV": -0.04, "growth_for_these_energies": {"favours_the_defect": "most", "chemical_potentials_from_elements_at_0_K_eV": {"O": -1.1}, "in_equilibrium_with": ["the phases into which the crystal would decompose, in its place", "O₂ gas at 1000 K and 1 bar"]}, "opposite_growth": {"chemical_potentials_from_elements_at_0_K_eV": {"O": -2.14}, "in_equilibrium_with": ["the phases into which the crystal would decompose, in its place", "elemental Bi", "solid Bi₂O₃ from the Materials Project"], "adds_to_formation_energy_eV": 1.04}}, "ground_state": {"method": "r²SCAN", "program": "our DFT code", "energy_above_hull_meV_per_atom": 67, "magnetic_order": "none"}, "notes_on_the_results": {"notes": ["Aligned by the mean electrostatic potential, HSE06's valence-band top lies 0.50 eV below r²SCAN's, and its conduction-band bottom 0.21 eV above r²SCAN's, whose gap is 2.75 eV with the supercell's settings. These values leave out spin–orbit coupling, which narrows the ground state's gap by 0.25 eV. Unless it is said below, a deep level stays put while those edges move, so its depth changes by that edge's shift.", "The level (0/−2) is where those two charges cross, but the charge −1 may be stable between them, since the search for a trapped hole found only one that has at most a quarter of its orbital on any one atom, and whose depth this method can't give. Such a carrier can still be a small polaron that one atom shares with its neighbours. By r²SCAN or r²SCAN+rVV10, with the self-interaction taken out, most that we examined had over two thirds of their orbital on seven atoms. The charge of 0 may not be stable at all, since the state at a charge of −1 may lie lower.", "At a charge of −2, it has 3 Bi at 2.27 to 2.48 Å, 3 O at 2.48 to 2.77 Å and 1 Lu at 2.59 Å. At a charge of 0, it has 3 Bi at 2.19 to 2.53 Å, 1 Lu at 2.36 Å and 2 O at 2.45 to 2.57 Å, and 3 O atoms have moved 0.7 to 0.8 Å off their sites.", "These energies put the crystal 67 meV per atom above its competing phases of other formulas, so it is taken as level with them, which narrows the chemical potentials' range or fixes them. From its element at 0 K, whatever else that would form, it costs 1.10 eV less.", "No run was made at a positive charge, since the search stops where PBEsol shows no level of the defect's own for more holes, so such a state isn't ruled out.", "These further numbers aren't settled. A state at a charge of −1 isn't counted, since a carrier might trap itself more deeply. If it is counted, then by r²SCAN's own states, at 0, −1 and −2, the metastable (−1/−2) lies 0.89 eV above the valence-band top. At a charge of −1 the search for a trapped hole found one that is bound by 0.71 eV, but only 22% of it lies on its leading atom. The distortion that traps the hole costs 0.77 eV, so that its light would peak at 1.98 eV.", "O₂ is taken as no richer than at 1000 K and 1 bar, and all else is at 0 K. With the Fermi level less than 1.75 eV below the conduction-band bottom its energy is below zero, so it would form until it had pushed the Fermi level back. No growth is in equilibrium with so unstable a crystal. Its own atoms' chemical potentials are on average 0.07 eV higher than those that are used, and one element's may be many times that, which would shift the formation energies, but not the levels.", "The remaining notes are on the crystal's structure and ground state.", "Without spin–orbit coupling, a wide gap in r²SCAN of an oxide of Bi is typically within about 10% of the measured edge of absorption."]}, "run_times": {"this_property": ["Our DFT code, r²SCAN single point (20 atoms, 54 k-points): 15 s on 4 vCPUs (AMD EPYC).", "Our DFT code, HSE06 single point with band energies (20 atoms, 54 k-points, bands at 1 k-point): 2.3 min on 16 vCPUs (AMD EPYC).", "Our DFT code, r²SCAN single point with band energies (20 atoms, 54 k-points, bands at 4 k-points): 6 s on 4 vCPUs (AMD EPYC 9R45).", "Our DFT code, r²SCAN DFPT Γ-point phonons, permittivity and Born charges with their ground state (20 atoms, 54 k-points, further k-points of its own for the field's response): 3.7 min on 4 vCPUs (Intel Xeon 6975P-C).", "pydefect, finite-size charge corrections, 17 runs: 2 to 5 s each on 4 vCPUs (AMD EPYC), summing to 45 s.", "Its runs, timed or not, include those on the perfect crystal, and any on an element, but not those behind its hull of competing phases."]}}